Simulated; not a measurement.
{"formula": "BiMg2VO6", "space_group": "Pnma", "property": "relaxed structure and formation energy", "method": {"name": "r²SCAN", "program": "dft", "known_error": "On oxides and halides in our tests, it missed measured formation enthalpies by 0.07 eV per atom and volumes by 1% on average. Its competing phases and elements may have used any of our builds. Put on one zero, their energies agreed within 0.13 meV per atom in nine of ten, but about one magnetic run in fifty ended in another state."}, "notes": ["A learned potential took the relaxation's first steps, and DFT finished it. No distortion of lower symmetry was looked for, except any that an order of spins or orbitals brings, so the crystal may be unstable against one.", "The values with spin–orbit coupling rest on a further run, with no atom moved. All the others leave it out. In our tests on four compounds of Pb, formation energies lay 0.12 eV per atom below measured enthalpies on average without the coupling, and 0.03 below with it.", "The hull is built from a list of measured and predicted phases of these elements, in the same method. Most of those were relaxed by a learned potential and then loosely by DFT, which in a few left the potential's cell as it was.", "In our tests the cohesive energies of 22 transition metals missed by 0.4 eV per atom on average, and a compound carries its elements' errors in proportion.", "Without spin–orbit coupling, which lowers free atoms of Tl, Pb, Bi and Po, the cohesive energy is too high.", "A label such as Mg1 counts that element's sites, in the structure's order.", "With spin–orbit coupling a gap in r²SCAN is usually too narrow, so it needn't be nearer the real one than the gap without."], "caution": "Some of these results are doubtful; see the notes after them.", "structure": {"cell": {"a": 12.247, "b": 5.451, "c": 7.909}, "sites": [["Bi", "4c", 0.0924, 0.25, 0.0121], ["Mg", "4c", 0.4062, 0.25, 0.1871], ["Mg", "4c", 0.4157, 0.25, 0.8014], ["V", "4c", 0.1985, 0.25, 0.4802], ["O", "4c", 0.2587, 0.25, 0.2888], ["O", "4c", 0.2938, 0.25, 0.6341], ["O", "8d", 0.0069, 0.5028, 0.8298], ["O", "8d", 0.1173, 0.5087, 0.4932]], "relaxed_in": "r²SCAN", "before_relaxation": {"source": "a calculated one from the Materials Project", "space_group": "Pnma", "cell": {"a": 12.492, "b": 5.525, "c": 8.015}, "sites": [["Bi", "4c", 0.0907, 0.25, 0.0127], ["Mg", "4c", 0.4052, 0.25, 0.1878], ["Mg", "4c", 0.4153, 0.25, 0.8012], ["V", "4c", 0.1984, 0.25, 0.4813], ["O", "4c", 0.2592, 0.25, 0.2892], ["O", "4c", 0.2935, 0.25, 0.6366], ["O", "8d", 0.0074, 0.5021, 0.8287], ["O", "8d", 0.1173, 0.5103, 0.4934]]}}, "values": {"formation_energy_eV_per_atom": -2.481, "energy_above_hull_meV_per_atom": 4, "cohesive_energy_eV_per_atom": 5.22, "band_gap_eV": 3.73, "gap_is_direct": true, "least_direct_gap_eV": 3.73, "density_g_per_cm3": 5.09, "volume_Å3_per_atom": 13.2, "magnetic_order": "none", "formation_energy_with_spin_orbit_eV_per_atom": -2.439, "band_gap_with_spin_orbit_eV": 3.54, "least_direct_gap_with_spin_orbit_eV": 3.54, "dimensions_of_bonding": 3, "is_polar": false, "nearest_neighbours_Å": {"V–O": 1.68, "Mg–O": 1.98, "Bi–O": 2.2}, "neighbours": {"Bi": "5 O (2 at 2.20, 2 at 2.25 and 1 at 2.99 Å) [2 more O at 3.21 Å]", "Mg1 and Mg2": "5 O at 1.98 to 2.05 Å [MgO₅ square pyramid]", "V": "4 O (1 at 1.68, 1 at 1.69 and 2 at 1.73 Å) [VO₄ tetrahedron]", "O1": "1 V at 1.68 Å, 1 Mg at 1.98 Å and 1 Bi at 2.99 Å", "O2": "1 V at 1.69 Å and 1 Mg at 2.00 Å", "O3": "2 Mg at 2.05 Å and 2 Bi at 2.20 and 2.25 Å", "O4": "1 V at 1.73 Å and 2 Mg at 2.04 and 2.05 Å"}, "shortest_distances_of_other_pairs_Å": {"Mg–Mg": 3.05, "Bi–Mg": 3.29, "Mg–V": 3.37, "Bi–Bi": 3.55, "Bi–V": 3.75}, "lowest_mixture_of_other_formulas": [{"formula": "BiMgVO5", "space_group": "P2_1/c", "share_of_atoms": 0.8, "formation_energy_eV_per_atom": -2.364, "structure_is_from": "the Materials Project"}, {"formula": "MgO", "space_group": "Fm-3m", "share_of_atoms": 0.2, "formation_energy_eV_per_atom": -2.973, "structure_is_from": "the Materials Project"}], "energy_above_that_mixture_meV_per_atom": 4}, "measured": ["Measured on BiMg2(VO4)O2 (Cmcm): density 5.093 g/cm³ (single crystal, calculated from X-ray cell, single-crystal X-ray diffraction)."], "notes_on_the_results": {"notes": ["Through its 5 O, Bi shares edges with 2 Bi and 2 Mg, and corners with 5 Mg and 1 V. Through its 5 O, Mg1 shares edges with 1 Bi and 1 Mg, and corners with 3 Bi, 2 Mg (Mg–O–Mg 116°) and 3 V. Through its 5 O, Mg2 shares edges with 1 Bi and 1 Mg, and corners with 2 Bi, 2 Mg (Mg–O–Mg 116°) and 3 V. Through its 4 O, V shares corners with 1 Bi and 6 Mg.", "The formation energy is relative to rhombohedral Bi, hcp Mg, bcc V and O₂ molecules.", "Another structure of this formula, one from the Materials Project in space group Cmcm, lies 1 meV per atom above the crystal, which counts as a tie, and has nearly the same volume.", "The relaxed crystal is itself among the listed phases, one from the Materials Project, and the Materials Project or the COD lists a sample in its space group.", "No moments survive from a start with parallel spins.", "The band gap is direct, at a point near k = (0, 0, 0.44). The valence bands are as high at a point near k = (0.02, 0.09, 0.49), to within 0.01 eV. Here k is in the reciprocal axes of the conventional cell.", "Its band edges weren't searched for again with spin–orbit coupling, so its gap with that may be too wide.", "Without spin–orbit coupling, a wide gap in r²SCAN of an oxide of Bi is typically within about 10% of the measured edge of absorption."]}, "run_times": {"relaxation_and_ground_state": ["The learned potential PET-OMat, first guess at the structure, which DFT may not use (40 atoms): 9 s on 4 vCPUs (AMD EPYC).", "r²SCAN single point, 2 runs (40 atoms): 15 s (105 k-points) and 27 s (24 k-points, spin-polarised) on 16 vCPUs.", "r²SCAN single point (40 atoms, 12 k-points): 11 s on 4 vCPUs (AMD EPYC).", "r²SCAN relaxation (40 atoms, 24 k-points, 7 steps): 26 s on 16 vCPUs (Intel Xeon).", "r²SCAN single point with band energies, 4 runs (40 atoms, 24 k-points): from 7 s (bands at 6 k-points) to 29 s (bands at 60 k-points) on 16 vCPUs, summing to 59 s.", "r²SCAN+SOC single point with band energies (40 atoms, 12 k-points, bands at 13 k-points): 43 s on 16 vCPUs (AMD EPYC).", "Together these used 47 vCPU-minutes."]}}